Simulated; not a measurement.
{"material": "amorphous ZnSnO₃", "defect": "Al in place of Zn", "method": "These results are calculated by density functional theory, in the hybrid HSE06 unless a key names another functional. The film is modelled by 6 periodic cells, with no surface, which were chosen from 8 for a low energy and a wide gap. First the learned potential PET-MAD-S 1.6 quenched them from the melt at about 60 K/ps, with springs to keep hot anions from pairing. r²SCAN then aged each by keeping whichever of over 100 local disturbances lowered it, and r²SCAN+rVV10 relaxed it to zero stress. Plain r²SCAN then relaxed its atoms once more. Each site is a random Zn atom of a cell. The film only relaxes about the defect, and isn't melted or annealed with it, so an impurity that was there during growth may be bonded otherwise. Our plane-wave PAW DFT code relaxed each charge at fixed volume and spin, first in r²SCAN (500 eV) from distorted starts and from the neighbouring charges' structures, and then in HSE06 (450 eV) from the best of those, at the k-point (¼, ¼, ¼), with Γ too for the band edges. Spin–orbit coupling and zero-point motion are left out. Charged cells have Kumagai and Oba's correction, and vertical levels that of Gake et al., both in our own code, with the film's dielectric constants from perturbation theory in r²SCAN, at Γ in one to three of its cells.", "known_error": "In our tests, mostly on vacancies, H and main-group guests in oxides and nitrides, a site's thermodynamic level in HSE06 moved by 0.05 eV in VASP at the same structures (root mean square), by 0.2 in a cell four times as large, and by 0.2 with 60% more starts, which moved a mean of six sites by 0.1. Most hardly moved, and a few by 1 eV or more. Those starts moved HSE06's vertical levels by 0.4 eV, and formation energies in both HSE06 and r²SCAN by 0.2, apart from two sites in Si₃N₄. Where we compared them, HSE06's gaps of such cells lay from about 1.5 eV under measured ones (SiO₂ and AlN) to about 1 over (Nb₂O₅), so whether a level near an edge is in a real film's gap isn't settled.", "check_against_measurements": "In HSE06, eleven vertical levels in amorphous oxides were 0.9 eV from measured absorption, photoemission and detrapping energies (root mean square), which misses our bar of 0.6, though an absorption also has the attraction that these leave out. The error in a change was 1.2 eV, against 2.1 for predicting none. HSE06's thermodynamic levels in two silicate glasses failed against redox potentials in melts: under 80% of pairs were in order, and changes were worse than predicting none. A melt compensates each charge and these cells don't, and the errors follow the defect's charge, by about 1 eV for each unit.", "definitions": "A level is the Fermi level at which two relaxed charges are equal in energy, whatever barrier lies between them. A vertical level keeps the atoms of its first charge, and has no attraction between electron and hole. Each method's edges are its own highest filled and lowest empty levels of the same cell with nothing added. They can be tail states, and they and the film's own traps can lie on the miscoordinated atoms that a fast quench leaves. U is the level at which a charge gains an electron less that at which it loses one. It is given only at sites where every carrier is on or beside the defect, and the spin on the Al changes in both steps with no bond between anions made or broken, so its mean needn't be the difference of the mean levels. A carrier counts as spread if under about half of it lies in a sphere of 15 atoms' volume. So small a cell can't hold a shallow, hydrogen-like state. A state with no unpaired electron is spin-restricted. Each method has its own state of each charge, which is the lowest that it found, except that one with a spread carrier has to be 0.7 eV lower to count, and one with a carrier trapped elsewhere 0.5 eV. Charges that weren't tried can be lower, as the film itself can trap further carriers. A bond is any contact within 0.45 Å of the covalent radii's sum that no third atom bridges at over 80°. Formation energies have the Fermi level at the method's own valence edge, and exchange atoms with fcc Al and hcp Zn. They leave out what the glass itself gained, where undoing the defect shows a gain. If the Al held all the change, its formal valence would be the charge plus 2. An atom's spin or share is that in its Voronoi cell.", "charges_tried": ["+1", "0"], "site": "6 of 6", "place_angstrom": [1.96, 1.11, 10.2], "bonds_of_the_Zn_that_was_there_in_r2scan": "O at 1.91, O at 1.98, O at 1.98, O at 2.00 Å", "the_host_cells_atoms_by_number_of_bonds_in_r2scan": {"O": {"3": 43, "4": 20}, "Sn": {"5": 6, "6": 15}, "Zn": {"4": 16, "5": 5}}, "structure_before_relaxing_made_from_the_r2scan_host": {"lattice_angstrom": [[10.931, -0.06, -0.038], [-0.057, 10.764, -0.009], [-0.039, -0.009, 11.216]], "positions_angstrom": {"O1": [8.85, 0.82, 0.41], "O2": [0.03, 9.98, 2.48], "O3": [3.78, 0.92, 6.0], "O4": [9.13, 6.54, 5.35], "O5": [6.94, 2.47, 2.72], "O6": [0.09, 7.4, 3.5], "O7": [7.5, 9.18, 10.05], "O8": [3.66, 3.14, 4.32], "O9": [6.67, 7.82, 4.94], "O10": [1.49, 5.23, 7.82], "O11": [2.49, 6.38, 4.69], "O12": [9.9, 8.09, 0.79], "O13": [5.19, 1.1, 9.05], "O14": [1.04, 8.43, 9.97], "O15": [1.39, 2.72, 6.97], "O16": [0.16, 9.62, 6.33], "O17": [8.4, 1.33, 8.66], "O18": [10.15, 7.43, 7.9], "O19": [6.67, 2.05, 6.4], "O20": [10.23, 5.59, 9.91], "O21": [7.55, 6.45, 10.49], "O22": [5.57, 5.61, 3.37], "O23": [9.93, 2.51, 2.31], "O24": [7.69, 4.59, 1.11], "O25": [5.06, 8.12, 0.39], "O26": [9.46, 3.15, 10.82], "O27": [7.79, 9.44, 2.19], "O28": [5.07, 5.14, 11.92], "O29": [5.25, 8.93, 8.5], "O30": [4.6, 8.67, 2.99], "O31": [5.09, 5.97, 9.47], "O32": [0.3, 4.28, 4.61], "O33": [3.5, 3.14, 10.13], "O34": [3.05, 5.8, 2.16], "O35": [7.09, 6.81, 7.83], "O36": [1.99, 7.91, 7.73], "O37": [4.65, 6.7, 6.61], "O38": [9.16, 1.73, 5.3], "O39": [0.8, 2.66, 9.71], "O40": [2.32, 9.14, 4.65], "O41": [3.38, 0.27, -0.01], "O42": [0.52, 0.4, 0.07], "O43": [6.07, 10.71, 4.37], "O44": [2.33, 0.14, 8.51], "O45": [4.39, 9.18, 6.18], "O46": [8.46, 4.35, 4.12], "O47": [1.25, 1.35, 3.98], "O48": [6.56, 2.66, 10.96], "O49": [4.16, 3.8, 7.36], "O50": [7.84, 9.45, 6.82], "O51": [10.45, 5.29, 1.55], "O52": [6.58, 4.74, 5.91], "O53": [3.79, 0.43, 2.8], "O54": [4.28, 2.77, 1.44], "O55": [10.21, 10.38, 8.95], "O56": [8.44, 6.71, 2.8], "O57": [9.21, 9.49, 4.53], "O58": [6.89, 4.1, 8.69], "O59": [9.34, 4.28, 7.21], "O60": [1.84, 5.34, 10.55], "O61": [5.78, 0.16, 0.94], "O62": [2.3, 8.64, 1.45], "O63": [1.64, 3.3, 1.23], "Sn64": [4.01, 10.29, 4.56], "Sn65": [5.57, 5.25, 7.63], "Sn66": [2.43, 3.54, 8.43], "Sn67": [6.09, 7.77, 9.91], "Sn68": [9.93, 1.39, 9.9], "Sn69": [8.26, 2.65, 1.21], "Sn70": [8.15, 3.34, 5.93], "Sn71": [9.49, 8.31, 6.16], "Sn72": [0.61, 9.2, 0.56], "Sn73": [0.19, 4.24, 11.27], "Sn74": [0.83, 6.62, 9.08], "Sn75": [0.87, 9.58, 8.2], "Sn76": [7.26, 6.0, 4.41], "Sn77": [6.1, 8.25, 6.81], "Sn78": [6.52, 4.71, 10.6], "Sn79": [9.45, 8.53, 2.76], "Sn80": [2.96, 7.67, 6.04], "Sn81": [4.05, 9.67, 1.27], "Sn82": [3.22, 4.43, 0.62], "Sn83": [4.84, 1.62, 10.95], "Sn84": [10.13, 5.52, 3.56], "Zn85": [8.95, 6.29, 0.67], "Zn86": [6.49, 8.99, 3.42], "Zn87": [2.28, 2.12, 5.45], "Zn88": [10.54, 2.41, 4.13], "Zn89": [4.13, 10.63, 7.94], "Zn90": [0.66, 10.25, 4.46], "Zn91": [6.7, 2.13, 8.45], "Zn92": [7.51, 10.12, 0.45], "Zn93": [8.22, 10.15, 8.62], "Zn94": [5.88, 4.02, 2.28], "Zn95": [1.99, 7.36, 3.0], "Zn96": [-0.34, 0.94, 1.79], "Zn97": [8.82, 5.83, 8.37], "Zn98": [3.6, 5.01, 3.98], "Zn99": [4.89, 2.59, 5.84], "Zn100": [4.8, 6.81, 1.9], "Zn101": [5.79, 1.03, 2.75], "Zn102": [7.88, 0.27, 5.33], "Zn103": [0.22, 4.29, 6.56], "Zn104": [2.72, 2.17, 2.69], "Al105": [1.96, 1.11, 10.2]}}, "gap_in_hse06_ev": 2.66, "gap_in_r2scan_ev": 1.42, "levels": [{"charges": "+1/0", "above_valence_edge_in_hse06_ev": null, "below_conduction_edge_in_hse06_ev": null, "notes_on_hse06": ["Here there is no value, as a carrier is spread over the cell at charge 0."]}], "states_in_hse06": [{"charge": "+1", "unpaired_electrons": 0, "lowest_of_the_charges_tried_at_fermi_levels": "throughout the gap", "formation_energy_in_r2scan_ev": -5.26, "correction_included_in_hse06_ev": 0.06, "bonds_of_the_added_Al": "O at 1.82, O at 1.82, O at 1.83, O at 1.89, O at 1.89 Å", "unpaired_electrons_tried_in_either_method": [0], "starts": {"HSE06": 1, "r²SCAN": 7}, "largest_force_ev_per_angstrom": 0.026, "relaxed_positions_of_atoms_that_moved_over_0.15_angstrom": {"O13": [5.36, 0.99, 9.03], "O15": [1.38, 2.8, 7.12], "O16": [0.04, 9.76, 6.5], "O18": [10.0, 7.42, 7.92], "O20": [10.43, 5.59, 10.03], "O21": [7.65, 6.42, 10.35], "O33": [3.3, 2.57, 10.08], "O36": [1.88, 8.0, 7.63], "O38": [9.02, 1.82, 5.32], "O39": [0.82, 2.44, 9.79], "O42": [0.8, 0.35, 0.04], "O43": [5.95, 10.86, 4.34], "O44": [2.3, 0.22, 8.71], "O47": [1.15, 1.34, 4.1], "O49": [4.13, 3.86, 7.51], "O54": [4.34, 2.6, 1.37], "O55": [10.18, 10.32, 9.12], "O57": [9.49, 9.45, 4.47], "O60": [2.09, 4.88, 10.39], "Sn66": [2.4, 3.66, 8.58], "Sn74": [0.7, 6.71, 8.91], "Sn82": [3.33, 4.23, 0.72], "Sn83": [4.95, 1.5, 10.91], "Zn85": [9.15, 6.27, 0.47], "Zn86": [6.49, 9.16, 3.43], "Zn87": [2.17, 2.11, 5.58], "Zn94": [6.22, 4.19, 2.31], "Zn97": [8.68, 5.88, 8.32], "Zn99": [4.76, 2.62, 5.94], "Zn101": [5.6, 1.24, 2.7], "Zn102": [7.57, 0.55, 5.5], "Zn104": [2.59, 2.12, 2.81], "Al105": [2.09, 1.13, 10.29]}}, {"charge": "0", "unpaired_electrons": 1, "carriers": "some spread over the cell", "bonds_of_the_added_Al": "O at 1.82, O at 1.82, O at 1.83, O at 1.89, O at 1.90 Å", "atoms_with_most_spin": [{"atom": "Sn74", "spin": 0.04, "from_the_added_atom_angstrom": 5.5, "bonds": "O at 1.96, O at 1.99, O at 2.02, O at 2.06, O at 2.17 Å"}], "unpaired_electrons_tried_in_either_method": [1], "starts": {"HSE06": 2, "r²SCAN": 11}, "largest_force_ev_per_angstrom": 0.018, "relaxed_positions_of_atoms_that_moved_over_0.15_angstrom": {"O13": [5.34, 1.01, 9.04], "O15": [1.37, 2.8, 7.1], "O16": [0.06, 9.76, 6.5], "O20": [10.39, 5.59, 10.0], "O33": [3.3, 2.6, 10.11], "O36": [1.91, 8.01, 7.65], "O39": [0.81, 2.46, 9.78], "O42": [0.78, 0.38, 0.05], "O43": [5.95, 10.85, 4.36], "O44": [2.3, 0.25, 8.72], "O54": [4.34, 2.63, 1.4], "O55": [10.18, 10.32, 9.12], "O57": [9.48, 9.45, 4.48], "O60": [2.06, 4.93, 10.38], "Sn66": [2.4, 3.67, 8.55], "Sn74": [0.73, 6.71, 8.93], "Sn82": [3.3, 4.25, 0.7], "Zn85": [9.11, 6.28, 0.52], "Zn86": [6.48, 9.14, 3.44], "Zn87": [2.17, 2.11, 5.56], "Zn94": [6.14, 4.15, 2.29], "Zn99": [4.77, 2.62, 5.94], "Zn101": [5.62, 1.2, 2.71], "Zn102": [7.59, 0.53, 5.52], "Zn104": [2.62, 2.14, 2.8], "Al105": [2.07, 1.16, 10.3]}}]}